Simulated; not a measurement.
{"step": "Al(C2H5)3Br* + TaBr4* → Al(C2H5)2Br* + Ta(C2H5)Br4*", "face": "Al₃Ta(110)", "about": "Part of a network of reactions for the thermal atomic layer deposition of Al3Ta on itself. The slab was cut from the crystal at rev-vdW-DF2's lattice (a = 3.846, c = 8.550 Å), and is 8.1 Å thick, with its lowest 57% of atoms held and Al outermost. In rev-vdW-DF2 it had the lowest surface energy of 23 endings of 9 low-index faces that aren't polar, each in its smallest cell, at chemical potentials midway between those of the film's equilibria with its two neighbouring solids. In rev-vdW-DF2's tests of this slab with Cl, CO and an adatom, a finer k-mesh than the energies' moved an energy of adsorption by up to 0.01 eV (0.7%), a wider cell (where the site was the same) by 0.01 eV (0.6%), and more held layers by 0.04 eV (2.3%), where the percentages are of those energies' mean size.", "method": "Plane-wave PAW DFT in our DFT code. rev-vdW-DF2 made the structures and vibrations, from starts that learned potentials proposed, and r²SCAN+rVV10, optB88-vdW and RPBE are single points on those structures. optB88-vdW is close kin to rev-vdW-DF2, so their agreement shows little, and RPBE has no dispersion, so it binds large fragments too weakly. A star marks what is adsorbed. Each fragment is alone in its cell on a clean face, where a film that grows is crowded and rough. Energies are electronic, with no zero-point energy unless they say so. The slab is Al88Ta24, with its lowest 64 atoms held, in a cell of 1.86 nm² by 27.5 Å, with a dipole correction. Its k-mesh is 2×2 shifted for structures and 3×3 shifted for energies, which are extrapolated from a Gaussian smearing of 0.2 eV. Each energy had a search for lower electronic states. rev-vdW-DF2's also tested for a magnet, and the other methods have spin only where it found one. Wavenumbers are with the slab held still, so by the reduced mass the stretch of a bond to one of its atoms is too low, by up to about half where that atom is much the lighter. Reactants and products are each at their lowest found, and apart, from runs that aren't among those timed here. Atoms count as bonded within 1.22 times the sum of their covalent radii plus 0.1 Å, and hollows of different stacking aren't told apart.", "search": "The learned potential PET-MAD began 18 scans and 40 guesses with the bonds half made, and refined the lowest, which it also tried at 24 other places. Another learned potential climbed from 32 copies of the lowest tops. DFT tried 3 of the lowest paths, and a lower one may exist. Moves between sites and conformers are taken to be faster than the step. One calculator jumped between all these structures, which is the likely cause of any warning on its trajectory's energy.", "known_errors": ["Against 15 barriers of small molecules on Ru, Rh, Ir and NiAl, derived from measurements (three are those of functionals that match molecular beams, one of them RPBE), the mean absolute error was 0.41 eV (46% of the mean size) in rev-vdW-DF2, 0.50 (55%) in r²SCAN+rVV10, 0.35 (39%) in optB88-vdW and 0.16 (18%) in RPBE. On average rev-vdW-DF2 put the 7 from the gas 0.56 eV (77%) too low, the 5 splittings on the surface 0.29 eV (31%) too low and the 3 recombinations 0.28 eV (22%) too high. In rev-vdW-DF2, 29 differences between them of over 0.2 eV (0.87 on average) were 58% off, and 86% had the right sign. So rev-vdW-DF2 missed our pass mark (0.2 eV and 25%, with differences under 50% off and 85% right in sign). RPBE met it. Trends between faces are barely tested. No measured case had a halogen, a precursor or a large ligand, or was on Mo or a silicide.", "In all 26 whole reactions that were checked against tabulated enthalpies (of metal halides, carbonyls and RuO₄), all four methods put the way from the gaseous precursor to the film too far uphill, by a mean 1.6 to 1.9 eV a molecule (47% to 57% of the mean size). Their spread doesn't show this error, and how it's shared among the steps is unknown.", "A random 162 steps were searched again on PET-MAD alone, about three times as hard and from another seed. In rev-vdW-DF2 its top was over 0.1 eV lower (about 14% of a typical barrier) in 24, and that much higher in 11. Only 10 of the lower ones were converged saddles that lead to the products, and those were at most 0.5 eV lower.", "As a test of the program alone, VASP made r²SCAN+rVV10 single points on the same structures for 1099 steps of smaller fragments without spin. Its barriers differed from our DFT code's by a mean 0.004 eV (0.6% of their mean size), and by at most 0.03."], "outcome": "The top is a saddle that was converged on DFT's forces, with a negative curvature along its mode. DFT relaxations from its two sides gave the structures before and after it. Those could stop at 0.05 eV/Å, so either may be a shelf and no true minimum.", "reaction_energy_eV": {"rev-vdW-DF2": 0.38, "r²SCAN+rVV10": 0.08, "optB88-vdW": 0.51, "RPBE": 0.7, "range": "0.62 eV, 149% of their mean size (0.43 eV without RPBE)", "signs": "agree"}, "in_rev-vdW-DF2": {"apart": {"Al(C2H5)3Br*": "Br to 1 Al; C to 1 Al", "TaBr4*": "Ta to 4 Al and 1 Ta; Br to 1 Al (×4)", "Al(C2H5)2Br*": "Al to 3 Al and 1 Ta; Br to 1 Al; C to 1 Al", "Ta(C2H5)Br4*": "Ta to 4 Al and 1 Ta; Br to 1 Al (×4)"}, "along_the_path": {"before": {"eV_against_the_top_on_the_structures_mesh": -1.2, "parting_Al1–C10_Å": 2.34, "forming_C10–Ta24_Å": 4.84, "bonded": "Br to 1 Al (×4); C to 1 Al; Ta to 4 Al and 1 Ta"}, "top": {"eV_against_the_top_on_the_structures_mesh": 0.0, "parting_Al1–C10_Å": 2.64, "forming_C10–Ta24_Å": 2.79, "bonded": "Br to 1 Al (×2); C to 1 Al; Ta to 4 Al and 1 Ta; Br to 2 Al (×2)"}, "after": {"eV_against_the_top_on_the_structures_mesh": -0.05, "parting_Al1–C10_Å": 3.02, "forming_C10–Ta24_Å": 2.4, "bonded": "Br to 1 Al (×2); C to 1 Al; H to 1 Al; Ta to 4 Al and 1 Ta; Br to 2 Al (×2)"}}, "at_the_top": {"bonds_to_the_slab_Å": {"Br2–Al(s)": [2.79], "C10–Al(s)": [2.21], "Ta24–Al(s)": [2.72, 2.86, 2.92, 3.12], "Ta24–Ta(s)": [3.52], "Br25–Al(s)": [2.46], "Br26–Al(s)": [2.65, 2.67], "Br28–Al(s)": [2.49, 2.96]}, "own_bonds_Å": {"Al1–Br2": 2.42, "Al1–C3": 1.96, "C3–C6": 1.54, "C10–C13": 1.53, "Al1–C17": 1.97, "C17–C20": 1.53, "C10–Ta24": 2.79, "Ta24–Br25": 2.75, "Ta24–Br26": 2.89, "Ta24–Br27": 2.61, "Ta24–Br28": 2.89}, "bader_charge_e": -2.56, "bader_charges_e": {"Al1": 2.18, "Br2": -0.8, "C3": -0.69, "C6": 0.04, "C10": -0.69, "C13": 0.01, "C17": -0.67, "C20": 0.02, "Ta24": 0.83, "Br25": -0.7, "Br26": -0.71, "Br27": -0.54, "Br28": -0.69}, "work_function_eV": {"clean": 4.01, "with_it": 4.42}, "d_band_centre_of_the_bonded_atoms_when_clean_eV": 0.47, "moment_of_the_cell_μB": 0.83, "largest_move_of_a_slab_atom_Å": 0.3, "wavenumbers_cm-1": "64i 31 31 34 44 46 49 56 62 65 72 74 81 89 92 93 100 103 109 111 123 135 137 141 157 161 164 168 181 193 216 233 237 260 280 297 360 528 548 592 608 641 856 878 901 912 939 945 982 989 998 1054 1157 1179 1184 1210 1218 1346 1356 1367 1370 1393 1398 1433 1437 1445 1446 1453 1456 2766 2895 2903 2908 2918 2928 2933 2945 2952 2960 2976 2978 2987 2999 3036"}}, "notes": ["Whatever has over nine atoms other than H is in a wider cell than the rest. Each energy is taken against its own cell's clean slab."], "run_times": ["a search for a fragment's poses with the learned potential PET-MAD (135 atoms): 1,546 s on 16 vCPUs (Intel Xeon).", "a search for a step's saddles with the learned potential PET-MAD (140 atoms): 2,690 s on 16 vCPUs (Intel Xeon).", "rev-vdW-DF2 search for a saddle and its ends in our DFT code, with the learned potential PET-MAD choosing the steps, 3 runs (140 atoms): 424 to 24,379 s each on 16 vCPUs (AMD EPYC, Intel Xeon).", "rev-vdW-DF2 relaxation of a slab in our DFT code (112 atoms): 74 s on 16 vCPUs (AMD EPYC).", "rev-vdW-DF2 single point on a slab in our DFT code, with a search for lower electronic states, 2 runs (112 atoms): 42 to 577 s each on 16 vCPUs (AMD EPYC).", "r²SCAN+rVV10 single point on a slab in our DFT code, with a search for lower electronic states (112 atoms): 257 s on 16 vCPUs (AMD EPYC).", "optB88-vdW single point on a slab in our DFT code, with a search for lower electronic states (112 atoms): 103 s on 16 vCPUs (AMD EPYC).", "RPBE single point on a slab in our DFT code, with a search for lower electronic states (112 atoms): 89 s on 16 vCPUs (Intel Xeon).", "searches for saddles and their ends with a learned potential, and not DFT (140 atoms): 48 s on one shared H100.", "rev-vdW-DF2 single point on a slab in our DFT code, with a search for lower electronic states (140 atoms): 410 s on 32 vCPUs (AMD EPYC).", "r²SCAN+rVV10 single point on a slab in our DFT code, with a search for lower electronic states (140 atoms): 418 s on 32 vCPUs (AMD EPYC).", "optB88-vdW single point on a slab in our DFT code, with a search for lower electronic states (140 atoms): 185 s on 32 vCPUs (AMD EPYC).", "RPBE single point on a slab in our DFT code, with a search for lower electronic states (140 atoms): 234 s on 32 vCPUs (AMD EPYC).", "rev-vdW-DF2 force constants of an adsorbate by finite differences in our DFT code, 5 runs (140 atoms): 2,054 to 6,076 s each on 16 vCPUs (AMD EPYC, Intel Xeon)."]}